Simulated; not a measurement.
{"formula": "Ta2MoB2", "space_group": "P4/mbm", "property": "orbital make-up of the electronic states", "method": {"name": "r²SCAN, with Löwdin's projections of the states", "program": "our DFT code", "known_error": "In our tests on 61 crystals, our DFT code and VASP agreed within 0.05 eV on a centre and 1 point on a share nine times in ten, but another choice of orbitals often changes a share by 10 to 60% of itself, and typically moves a centre by 0.1 eV, or by 0.3 for an early metal's d and 0.7 for a metal's p."}, "notes": ["Our DFT code projects the states on free atoms' orbitals, made orthogonal by Löwdin's method, and our own script averages over energy, so counts and shares are approximate.", "A shell's centre is the mean energy of the middle 80% of its filled states, over all its element's atoms, and its marks are the means around their 10% and 90% points. Its count includes its share of the bonds, so a formally empty shell has one too.", "Energies are from the Fermi level, and states are counted down to −17 eV. A shell may have gaps between its marks, so its centre is a mean and needn't be a level. Weight in a distant band can pull a mark far out, and the centre too.", "Densities of states are of both spins, and are converged to about 5%, except beside narrow peaks and in dips. Those at the Fermi level are averaged over about 0.1 eV, so beside a steep edge they take in its tail.", "The rest of the states lies in shells that aren't named, such as most elements' outer s, or in no orbital, as between the atoms. Most metals' empty p shells aren't projected on, so their neighbours' counts and shares take in part of that weight.", "These states are calculated without spin–orbit coupling, which would split Ta 5d."], "structure": {"cell": {"a": 6.089, "c": 3.268}, "sites": [["Ta", "4g", 0.1784, 0.6784, 0], ["Mo", "2b", 0, 0, 0.5], ["B", "4h", 0.3907, 0.8907, 0.5]], "relaxed_in": "r²SCAN", "starting_structure": "a calculated one from the Open Quantum Materials Database"}, "values": {"filled_shells": {"Ta 5d": {"electrons_per_atom": 3.8, "centre_eV": -3.43, "lower_mark_eV": -7.3, "upper_mark_eV": -1.3}, "Mo 4d": {"electrons_per_atom": 5.2, "centre_eV": -2.89, "lower_mark_eV": -5.8, "upper_mark_eV": -1.0}, "B 2p": {"electrons_per_atom": 2.6, "centre_eV": -4.13, "lower_mark_eV": -7.6, "upper_mark_eV": -1.8}}, "states_at_the_fermi_level_per_eV_per_atom": 0.21, "mean_states_per_eV_per_atom_in_ranges_from_the_fermi_level": {"−1.5 to 0 eV": 0.3, "−0.3 to 0 eV": 0.24, "0 to 0.3 eV": 0.18, "0 to 1.5 eV": 0.34}, "shares_at_the_fermi_level_percent": {"Mo 4d": 42, "Ta 5d": 39, "B 2p": 13, "the rest": 6}, "states_at_the_fermi_level_per_eV_per_atom_of_its_element": {"Ta 5d": 0.21, "Mo 4d": 0.44, "B 2p": 0.069}}, "ground_state": {"method": "r²SCAN", "program": "our DFT code", "energy_above_hull_meV_per_atom": 0, "magnetic_order": "none"}, "notes_on_the_results": {"notes": ["Within 1.5 eV of the Fermi level the density of states, per eV and atom and averaged over about 0.1 eV, is highest (0.48) at the lower end of that range. Within 1.5 eV of the Fermi level it is lowest (0.18) at +0.20 eV."]}, "run_times": {"this_property": ["Our DFT code, r²SCAN single point with density of states (10 atoms, 396 k-points, 2,420-point k-mesh for the density of states): 15 s on 16 vCPUs (AMD EPYC)."]}}